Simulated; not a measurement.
{"formula": "Ag2CdGeTe3Se", "space_group": "Cm", "property": "orbital make-up of the electronic states", "method": {"name": "r²SCAN+rVV10, with Löwdin's projections of the states", "program": "our DFT code", "known_error": "In our tests on 61 crystals, our DFT code and VASP agreed within 0.05 eV on a centre and 1 point on a share nine times in ten, but another choice of orbitals often changes a share by 10 to 60% of itself, and typically moves a centre by 0.1 eV, or by 0.3 for an early metal's d and 0.7 for a metal's p."}, "notes": ["Our DFT code projects the states on free atoms' orbitals, made orthogonal by Löwdin's method, and our own script averages over energy, so counts and shares are approximate.", "A shell's centre is the mean energy of the middle 80% of its filled states, over all its element's atoms, and its marks are the means around their 10% and 90% points. Its count includes its share of the bonds, so a formally empty shell has one too.", "In our tests against measurement (in arXiv:1505.05245 and arXiv:2007.11150), r²SCAN put the d states of Zn and Cd 1.6 to 3.2 eV too high.", "Energies are from the valence-band top, and states are counted down to −12 eV, or −17 for Cd 4d, Ge 4s, Ge 4p, Te 5s, Te 5p and Se 4p. A shell may have gaps between its marks, so its centre is a mean and needn't be a level. Weight in a distant band can pull a mark far out, and the centre too.", "The shares of the highest filled and the lowest empty state are means over any states that are degenerate with them. Those within 0.3 eV can differ, since a flatter band nearby can outweigh that state.", "The rest of the states lies in shells that aren't named, such as most elements' outer s, or in no orbital, as between the atoms. Most metals' empty p shells aren't projected on, so their neighbours' counts and shares take in part of that weight.", "These states are calculated without spin–orbit coupling, which would split Se 4p and Te 5p, and could mix or swap the make-up of the band edges.", "The remaining notes are on the crystal's structure and ground state.", "The ground state's two gaps alone don't show whether spin–orbit coupling has inverted the bands.", "r²SCAN+rVV10 puts Cu's and Ag's filled d levels too high, so such a compound's gap is typically 0.6 to 1.1 eV too narrow, and can close.", "With spin–orbit coupling a gap in r²SCAN+rVV10 is usually too narrow, unless the bands are inverted, so it needn't be nearer the real one than the gap without."], "structure": {"cell": {"a": 8.718, "b": 8.846, "c": 7.564, "beta": 124.43}, "sites": [["Ag", "4b", 0, 0.2339, 0], ["Cd", "2a", 0.508, 0, 0.4775], ["Ge", "2a", 0.0188, 0, 0.4804], ["Te", "2a", 0.6547, 0, 0.2225], ["Te", "4b", 0.1227, 0.234, 0.7321], ["Se", "2a", 0.1303, 0, 0.254]], "relaxed_in": "r²SCAN+rVV10", "starting_structure": "a calculated one from the Open Quantum Materials Database"}, "values": {"filled_shells": {"Ag 4d": {"electrons_per_atom": 9.9, "centre_eV": -3.97, "lower_mark_eV": -4.8, "upper_mark_eV": -2.2}, "Cd 4d": {"electrons_per_atom": 10.0, "centre_eV": -8.88, "lower_mark_eV": -9.1, "upper_mark_eV": -8.7}, "Ge 4s": {"electrons_per_atom": 1.4, "centre_eV": -9.68, "lower_mark_eV": -13.7, "upper_mark_eV": -6.4}, "Ge 4p": {"electrons_per_atom": 2.4, "centre_eV": null, "lower_mark_eV": null, "upper_mark_eV": -2.2}, "Te 5s": {"electrons_per_atom": 1.8, "centre_eV": -11.36, "lower_mark_eV": -12.3, "upper_mark_eV": -6.7}, "Te 5p": {"electrons_per_atom": 4.6, "centre_eV": -2.73, "lower_mark_eV": -5.3, "upper_mark_eV": -0.7}, "Se 4p": {"electrons_per_atom": 4.7, "centre_eV": -3.25, "lower_mark_eV": -5.7, "upper_mark_eV": -1.0}}, "shares_within_0.3_eV_of_the_valence_band_top_percent": {"Te 5p": 71, "Ag 4d": 16, "Se 4p": 9, "Ge 4p": 1, "the rest": 3}, "shares_within_0.3_eV_of_the_conduction_band_bottom_percent": {"Te 5p": 42, "Ge 4s": 19, "Se 4p": 7, "Te 5s": 5, "Ag 4d": 4, "Ge 4p": 1, "the rest": 22}, "shares_of_the_highest_filled_state_percent": {"Te 5p": 68, "Ag 4d": 15, "Se 4p": 11, "Ge 4s": 1, "Cd 4d": 1, "the rest": 3}, "shares_of_the_lowest_empty_state_percent": {"Te 5p": 44, "Ge 4s": 12, "Te 5s": 10, "Ag 4d": 6, "Se 4p": 2, "the rest": 26}}, "ground_state": {"method": "r²SCAN+rVV10", "program": "our DFT code", "energy_above_hull_meV_per_atom": 27, "magnetic_order": "none"}, "notes_on_the_results": {"notes": ["Part of Ge 4p lies far down, among the s bands, which pull its lower mark down to −11.9 eV, and can pull its centre too, which comes out at −5.17 eV, so neither is given as a value."]}, "run_times": {"this_property": ["Our DFT code, r²SCAN+rVV10 single point with density of states (8 atoms, 180 k-points, 900-point k-mesh for the density of states): 52 s on 16 vCPUs (AMD EPYC)."]}}